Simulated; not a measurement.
{"formula": "RhVTe4", "space_group": "Cm", "property": "magnetic ground state among collinear orders", "method": {"name": "r²SCAN+rVV10", "program": "dft", "known_error": "On metals of V to Ni other than oxides and halides in our tests, it told rightly whether a magnet has a net moment or is an antiferromagnet in 82 of 96, made strong magnets' net moments 14% too large on average, and gave moments to 13 of 22 that have no magnetic order. Its competing phases and elements may have used one too. Put on one zero, their energies agreed within 0.13 meV per atom in nine of ten, but about one magnetic run in fifty ended in another state."}, "notes": ["The moments are spins alone, and a site's is that within a sphere whose radius is about 0.4 of its atom's shortest bond.", "A label such as Te1 counts that element's sites, in the structure's order.", "The values with spin–orbit coupling rest on a further run, with no atom moved and the spins started along c. All the others leave it out.", "r²SCAN+rVV10 can give a metal moments that are too large, or that the real one lacks, and can choose the wrong order."], "caution": "Some of these results are doubtful; see the notes after them.", "structure": {"cell": {"a": 13.593, "b": 3.828, "c": 6.31, "beta": 113.24}, "sites": [["Rh", "2a", 0, 0, 0], ["V", "2a", 0.4869, 0, 0.587], ["Te", "2a", 0.0987, 0, 0.4618], ["Te", "2a", 0.3919, 0, 0.1073], ["Te", "2a", 0.6377, 0, 0.9906], ["Te", "2a", 0.8488, 0, 0.5773]], "relaxed_in": "r²SCAN+rVV10", "starting_structure": "a calculated one from the Alexandria database"}, "values": {"magnetic_order": "antiferromagnetic", "kind_of_order_is_decided_in_this_method": true, "net_moment_μB_per_formula_unit": 0.0, "site_moments_μB": {"Rh": [0.07, -0.07], "V": [1.43, -1.43], "Te1": [0.05, -0.05], "Te2": [0.04, -0.04], "Te3": [0.06, -0.06], "Te4": [0.09, -0.09]}, "with_spin_orbit": {"sizes_of_spin_moments_μB": {"V": 1.43}}, "without_it_on_the_same_k_points": {"sizes_of_spin_moments_μB": {"V": 1.41}}, "list_of_orders": [{"order": "the ground state's order (spins opposed in none of the V–V pairs at 3.82 Å, none at 6.30 Å and all at 7.07 Å)", "energy_meV_per_magnetic_atom": -5.7}, {"order": "parallel spins", "energy_meV_per_magnetic_atom": 0}, {"order": "spins opposed in none of the V–V pairs at 3.82 Å, all at 6.30 Å and half at 7.07 Å", "energy_meV_per_magnetic_atom": 1.4}, {"order": "spins opposed in none of the V–V pairs at 3.82 Å, all at 6.30 Å and none at 7.07 Å", "energy_meV_per_magnetic_atom": 5.8}, {"order": "spins opposed in all of the V–V pairs at 3.82 Å, all at 6.30 Å and half at 7.07 Å (1.1 μB on V)", "energy_meV_per_magnetic_atom": 16.7}]}, "ground_state": {"method": "r²SCAN+rVV10", "program": "dft", "energy_above_hull_meV_per_atom": 69}, "notes_on_the_results": {"notes": ["By their coarse meshes of k-points, the list's energies can be several meV off.", "Another structure of this formula, one built by analogy with a form of TaRhTe₄, in space group Pmn2_1, lies 11 meV per atom below the crystal.", "Spins are parallel out to 6.31 Å, and opposed in all of the V–V pairs at 7.06 Å and in none at 7.38 Å. The spins form alternating (100) layers, 6.2 Å apart.", "This is the lowest state found from 12 collinear starts. The list's distances and energies, per V, are from rougher runs with fewer k-points, on the structure relaxed from parallel spins. With the two compared states relaxed and with the full k-points, this state lies 6.7 meV per V below parallel spins. The list leaves out further states, from +10.9 up."]}}